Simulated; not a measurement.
{"material": "amorphous Fe₆₁Co₂₇B₁₂", "nominal_atomic_percent": {"B": 12.0, "Co": 27.0, "Fe": 61.0}, "how_its_cells_were_made": "The learned potential PET-OMat-S 1.0 cooled 4 melts of about 100 atoms (starting temperature 2600 to 2900 K) at 72 to 79 K/ps, with its pressure corrected to DFT's, to 45% of their starting temperature, and then to 300 K in a few ps. VASP, in r²SCAN at one k-point, with collinear spin from a ferromagnetic start, then relaxed each glass's atoms and volume at 0 K. So fast a quench leaves more disorder than a real glass has, and the composition may really crystallise or unmix.", "cell": "Number 4 of 4. One cell's values scatter about the glass's.", "atoms_in_the_cell": {"B": 12, "Co": 28, "Fe": 62}, "structure": {"method": "A learned potential's quench, relaxed in r²SCAN by VASP.", "cubic_cell_side_angstrom": 10.381, "positions_angstrom": {"B": [[3.24, 9.74, 6.42], [5.04, 8.22, 10.03], [5.55, 0.86, 5.39], [1.51, 2.42, 6.46], [8.33, 4.09, 5.45], [2.2, 1.14, 9.36], [8.56, 0.96, 0.79], [5.35, 4.87, 2.29], [7.92, 6.04, 0.25], [3.98, 8.68, 3.07], [1.54, 2.66, 10.03], [0.21, 9.48, 3.84]], "Co": [[1.58, 3.45, 4.55], [8.68, 7.21, 6.22], [3.88, 10.31, 4.45], [6.17, 1.0, 3.44], [5.16, 4.09, 0.24], [3.3, 3.9, 6.11], [9.2, 3.72, 3.58], [5.32, 9.41, 6.47], [2.95, 1.95, 3.09], [7.34, 2.78, 0.19], [2.13, 6.0, 5.29], [10.12, 8.81, 8.48], [0.29, 7.34, 4.69], [8.35, 6.56, 8.37], [9.61, 5.25, 1.47], [10.13, 5.17, 5.36], [4.9, 5.51, 5.57], [4.41, 6.36, 9.46], [5.79, 7.07, 7.55], [7.01, 7.71, 9.76], [6.02, 9.77, 9.09], [10.06, 0.06, 1.97], [7.5, 9.98, 5.41], [0.84, 8.69, 0.64], [10.24, 7.67, 2.45], [5.3, 2.62, 6.74], [4.25, 0.24, 2.14], [4.78, 2.7, 4.47]], "Fe": [[2.6, 7.08, 3.19], [6.33, 0.75, 0.75], [3.45, 7.99, 0.96], [9.26, 4.66, 7.44], [5.85, 6.43, 0.9], [1.38, 6.23, 1.1], [3.59, 5.54, 1.49], [5.78, 8.86, 1.48], [1.76, 1.02, 1.09], [7.0, 5.17, 6.55], [3.94, 8.46, 8.22], [1.84, 3.7, 1.6], [2.01, 8.9, 4.8], [6.68, 5.11, 9.21], [0.71, 4.67, 9.56], [0.32, 6.62, 7.44], [1.88, 8.26, 7.03], [3.92, 0.64, 8.09], [1.26, 4.41, 7.04], [7.33, 2.23, 5.25], [4.06, 7.78, 5.36], [5.58, 2.17, 9.11], [1.17, 0.86, 4.91], [3.57, 4.61, 3.67], [10.05, 9.23, 5.96], [9.12, 0.79, 6.94], [5.2, 6.79, 3.2], [8.81, 4.32, 9.77], [6.48, 4.37, 4.11], [8.64, 8.53, 4.02], [0.04, 0.55, 9.83], [9.93, 2.72, 5.76], [2.02, 9.59, 2.57], [4.86, 4.49, 7.93], [3.32, 1.51, 5.96], [1.99, 9.47, 9.27], [2.75, 2.76, 8.14], [9.95, 2.67, 0.74], [0.4, 2.1, 2.98], [5.89, 9.09, 3.92], [7.79, 8.96, 7.63], [3.0, 4.49, 9.76], [0.81, 5.31, 3.27], [1.9, 7.01, 9.33], [7.98, 2.14, 2.41], [7.7, 2.96, 7.71], [0.05, 2.5, 8.33], [5.28, 2.78, 2.17], [7.77, 9.96, 2.36], [3.2, 6.17, 7.37], [9.14, 0.77, 4.26], [3.66, 2.23, 0.3], [9.79, 7.0, 10.14], [6.59, 7.29, 5.27], [8.54, 9.28, 0.11], [7.36, 4.62, 1.77], [1.39, 0.39, 7.32], [7.95, 7.42, 1.86], [8.42, 6.01, 3.88], [3.99, 10.21, 10.29], [8.13, 1.0, 9.14], [6.59, 0.8, 7.27]]}}, "density": {"method": "The volume that VASP's r²SCAN gave after the learned potential's quench.", "known_error": "Against 31 measured amorphous metals it was 3% high on average, and its root-mean-square error in a change was 9%.", "g_per_cm3": 7.78}}